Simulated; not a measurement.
{"formula": "Ba3SrRu2O9", "space_group": "C2/c", "property": "electronic permittivity and Born charges", "method": {"name": "HSE06 perturbation theory, with the ions held, on the structure from r²SCAN, in its magnetic order", "program": "dft", "known_error": "In our tests of HSE06 on 15 magnetic insulators, beside four in which it gave no value or didn't finish, the electronic permittivity was typically 6% from the measured one, and no crystal's mean error was much over 10%, except in two compounds of Eu, whose values were 20 and 51% too high, but no tested crystal had a moment on a 4d or 5d metal."}, "notes": ["The indices and the reflectance, at normal incidence, hold well below the gap and above the vibrations, and the polarisability is by Clausius and Mossotti's relation. A single permittivity is a mean over directions, and the single index and the reflectance follow from the mean electronic permittivity. The principal indices are listed lowest first, and the birefringence is their spread.", "Tensors have x along a and y in the plane of a and b, and a Born tensor is that of the atom at its site's listed position, with a row for each direction of the field. An element's sites are numbered in the structure's order.", "The structure's stability wasn't tested in HSE06.", "The remaining notes are on the crystal's structure and ground state.", "r²SCAN can choose the wrong magnetic order, or give one to a crystal that really has none."], "caution": "Some of these results are doubtful; see the notes after them.", "values": {"electronic_permittivity": 4.45, "refractive_index": 2.11, "principal_refractive_indices": [2.076, 2.082, 2.171], "birefringence": 0.095, "reflectance_below_the_gap": 0.127, "electronic_polarisability_Å3_per_formula_unit": 29.8, "electronic_permittivity_tensor": [[4.31, 0, -0.01], [0, 4.33, 0], [-0.01, 0, 4.71]], "born_charges_e": [{"site": "Ba1", "mean": 2.63, "tensor": [[2.96, 0, 0.53], [0, 3.15, 0], [0.15, 0, 1.77]]}, {"site": "Ba2", "mean": 2.86, "tensor": [[2.91, 0.01, 0.12], [0.03, 2.87, -0.04], [-0.04, -0.07, 2.81]]}, {"site": "Sr", "mean": 3.51, "tensor": [[3.33, 0.02, -0.34], [0.03, 3.32, 0.14], [0.38, -0.04, 3.88]]}, {"site": "Ru", "mean": 4.63, "tensor": [[4.25, 0.01, -0.34], [0.04, 4.27, -0.04], [-0.18, -0.06, 5.37]]}, {"site": "O1", "mean": -2.21, "tensor": [[-1.36, 0, 0.26], [0, -2.77, 0], [0.24, 0, -2.49]]}, {"site": "O2", "mean": -2.41, "tensor": [[-1.59, 0.23, 0.22], [0.21, -3.4, -1.18], [0.12, -1.17, -2.23]]}, {"site": "O3", "mean": -2.42, "tensor": [[-2.45, -0.65, -1.09], [-0.66, -1.92, -0.73], [-1.2, -0.73, -2.88]]}, {"site": "O4", "mean": -2.2, "tensor": [[-2.38, 0.61, -0.06], [0.6, -1.66, 0.17], [0.01, 0.13, -2.55]]}, {"site": "O5", "mean": -2.44, "tensor": [[-3.22, -0.87, 0.92], [-0.89, -2.0, 0.37], [0.89, 0.43, -2.1]]}]}, "structure": {"cell": {"a": 5.999, "b": 10.322, "c": 15.073, "beta": 92.1}, "sites": [["Ba", "4e", 0, 0.0071, 0.25], ["Ba", "8f", 0.01, 0.3346, 0.6025], ["Sr", "4a", 0, 0, 0], ["Ru", "8f", 0.0224, 0.3333, 0.1608], ["O", "4e", 0, 0.485, 0.25], ["O", "8f", 0.0492, 0.1759, 0.0995], ["O", "8f", 0.1785, 0.4057, 0.4241], ["O", "8f", 0.222, 0.2613, 0.2638], ["O", "8f", 0.2249, 0.0935, 0.8908]], "relaxed_in": "r²SCAN", "starting_structure": "a calculated one from the Materials Project"}, "ground_state": {"method": "r²SCAN", "program": "dft", "energy_above_hull_meV_per_atom": 0, "magnetic_order": "antiferromagnetic"}, "notes_on_the_results": {"notes": ["Where the gap without exact exchange is narrow or closed, as it is here, HSE06's electronic permittivity can be far off.", "The remaining notes are on the crystal's structure and ground state.", "Without a U, the gap in r²SCAN of a compound with moments on an open d shell can be several times too narrow.", "The ground state leaves out spin–orbit coupling, which is strong on Ru, and can change or remove the moments, and with them the order and any gap."]}, "run_times": {"this_property": ["HSE06 single point (30 atoms, 24 k-points, spin-polarised): 3.2 min on 16 vCPUs (Intel Xeon).", "HSE06 DFPT permittivity and Born charges with their ground state (30 atoms, 24 k-points, further k-points of its own for the field's response, spin-polarised): 25 min on 32 vCPUs (Intel Xeon).", "Together these used 14 vCPU-hours."]}}